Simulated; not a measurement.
{"title": "Selective deposition: Hf(NMe₂)₄ [tetrakis(dimethylamido)hafnium] on a layer of the inhibitor Si(nPr)(OMe)₃ [trimethoxy(propyl)silane] on bare Mo(110)", "layer": {"each_molecule_binds_by": "Si(nPr)(OMe)₃ → SiC₅H₁₃O₂* + CH₂O* + ½ H₂", "molecules_in_the_full_cell": 3, "molecules_per_nm2": 2.0, "note": "The layer is taken as given here, whether or not it would form and last at a process's temperature."}, "notation": "A star marks what is bound to the surface, and an inhibitor's group is written as its formula in square brackets.", "series": [{"series": "Selective deposition: Hf(NMe₂)₄ [tetrakis(dimethylamido)hafnium] on a layer of Si(nPr)(OMe)₃ [trimethoxy(propyl)silane] on each surface", "what_changes": "the surface"}, {"series": "Selective deposition: each precursor on a layer of Si(nPr)(OMe)₃ [trimethoxy(propyl)silane] on bare Mo(110)", "what_changes": "the precursor"}, {"series": "Selective deposition: Hf(NMe₂)₄ [tetrakis(dimethylamido)hafnium] on a layer of each inhibitor on bare Mo(110)", "what_changes": "the inhibitor"}], "method": {"slab": "The slab was cut from the bulk crystal, with 4 atomic layers. The lowest 2 are held at the bulk's places. Its pattern was then repeated in a wider cell. Learned potentials proposed the layer's packing. For this record DFT relaxed all but the 44 held atoms of the slab's 163 (Mo₈₈Si₃C₁₈H₄₅O₉), in a periodic cell of 12.96 by 13.34 Å at 117° (1.54 nm²) that is 30 Å high. Those atoms and that height are the full layer's.", "dft": "Plane-wave PAW DFT, with a cutoff of 540 eV (around which the plane waves fade out), a 2×2 mesh of k-points shifted from Γ by 0.5 and 0.5 of a step, Gaussian smearing of 0.2 eV and a dipole correction. Each gas is one molecule in a box, at the same cutoff. Structures were converged on r²SCAN+rVV10's own forces, to 0.05 eV/Å, or at worst 0.1, unless a doubt says otherwise, by our optimiser, in which a learned potential only chooses the next point. Each energy is then a single point with a search for lower electronic states, magnetic ones included. The values in optB88-vdW and rev-vdW-DF2 are such single points on r²SCAN+rVV10's structures, and not those methods' own minima or saddles.", "search": "The structures were proposed by the potential PET-MAD (PET-MAD-S 1.6, learned from r²SCAN without spin), with D3(BJ) added. For binding, the whole precursor was dropped on the layer from up to 30 starts, and the lowest were briefly annealed with the layer. A reaction's own start counts as bound too, unless the potential's way in to it has a hump that would hinder it. A lower start behind such a hump is noted, or listed as a reaction if it binds by over 1.8 eV. Each search's energies count from the lowest, in DFT, of a few forms of the layer alone, among them any lower one that it had itself made. These reactions were searched, unless a note says otherwise: the sort that is fastest on the clean face and up to two others, at the roomiest places that the layer leaves, and the likeliest of a few sorts of attack on the inhibitor. For each, the precursor was lowered into the layer from up to 30 starts, held with its bonds half made, and annealed. The lowest structures were climbed to saddles, or scanned along those bonds. Where the top was low, the precursor was also drawn back out by stages, to look for a higher point on its way in. DFT then converged the best path's top and its products, but didn't follow the path between them. A saddle has a negative curvature in DFT along the reacting bonds, and may have soft unstable motions besides. Where none was reached, the top is a structure that springs held, without the springs' energy, which can lie above or below the true saddle. Where the way in has a top too, the values are for the one whose free energy at 500 K is estimated to be higher, and each rate takes whichever is higher by its own method and temperature. A second learned potential also annealed some of the best structures, and its structure is used where DFT found that clearly lower. A lower pose or path, or another reaction altogether, may exist.", "warnings": "The optimiser's points go through the program's interface for dynamics, which can warn of a trajectory's energy whenever the search jumps to an unrelated structure. A real change of electronic state at a given structure shows against its single point, and is then listed as a doubt.", "states": "All of these are r²SCAN+rVV10's, unless a key names another method. An atom's number is its place in the cell, and a bonded neighbour is any atom within about 1.3 times the sum of the covalent radii, which at a saddle can be a mere contact. Energies count from the surface before the step, with any arriving gas far away. The dipole is the whole cell's, and is positive where its positive end is on top. The room above a site is the mean distance to the inhibitors' nearest heavy atom from points 1.5, 3 and 4.5 Å above it, each counted up to 6 Å. Positions are those of the precursor and the atoms that hold it, with the vacuum along +z.", "rates": "Rates are by transition-state theory, from each named method's energies on r²SCAN+rVV10's structures, with a value for each temperature. The spread is the range of the methods' logarithms. rev-vdW-DF2 and optB88-vdW are close kin, so their agreement shows little. Gases are ideal, with their translation, rigid rotation, symmetry number and spin. Estimated vibrations come from a rule of ours, which turns a gas's rigid motions into soft vibrations and is fitted to calculated ones, so their prefactors are only typical ones. On 919 calculated states, most of them outside that fit, it misses the free energy's thermal part by 12% on average (about 13-fold in a rate at 280 °C), and by far more with bulky ligands, so it's shifted to match a like calculated state where there is one. For a bulky precursor that is bonded or reacting on an insulator's layer, that shift instead comes from fits of ours to how tightly its structure is held, made on about 4,000 calculated states. With each face left out in turn, they miss those states' thermal part by 5% on average (about threefold in a rate at 250 °C). They're less sure in the most crowded states, and at a top that is no saddle. On a conductor's layer the same fits are used, and are less sure, since they were made on insulators. They're corrected there by half of their mean miss on the clean face, for that precursor or else for others. Every site is taken to cover 0.2 nm², to match the calculated one, to ignore its neighbours and to trap each molecule that strikes it while it's empty. Desorption follows from that by detailed balance. “At once” marks a constant over kT/h, about 10¹³ s⁻¹, where this theory fails and no spread is given. A reaction's rate is how fast an unreacted site is converted for good, if that were its only reaction. A product can fall back until its by-product leaves, or until a further step uses it up, which is assumed to take a second. Only the time that a site spends unreacted is counted, so a rate can exceed that step's. An H atom that splits off an arriving molecule on a metal is assumed not to return. The rate includes the wait for a molecule, so it can't exceed the collisions, and methods that all reach that limit may still differ on the barrier. Tunnelling, other conformers and a weakly bound molecule's free gliding are left out, so the spread isn't the whole error. These are single steps on an ideal face, and not rates of growth."}, "known_errors": ["This method's transition states missed our check against measurements: r²SCAN+rVV10 put 18 of 19, mostly of small molecules on silicon and metals, lower against the gas than experiments do, and was off by 0.38 eV on average (76% of their mean size, or 3.7 decades in a rate at 250 °C), and rev-vdW-DF2 by 0.30 eV (59%). A second check judged r²SCAN+rVV10's mean errors by pass marks that we fixed beforehand. Its measurements are mostly of small molecules, and its desorptions mostly of weakly bound ones, near 200 K. The 55 free-energy barriers to desorption from metals were 22% off, mostly too high, which passes, but is no better than guessing one value for all (rev-vdW-DF2 was 30% off, mostly too low, and misses). Without Au and Ag r²SCAN+rVV10's error is 32%, which would miss. The 31 on bare oxides and graphite were 18% off, which passes (rev-vdW-DF2 was 29% off, and misses). The 20 prefactors of desorption were 1.5 decades off, mostly too high, which only just passes, but is no better than guessing one value for all. The 16 free-energy barriers to a first reaction on metals were 26% off, mostly too low, which misses (rev-vdW-DF2 was 26% off, mostly too low, and misses). The 14 free-energy barriers to a layer's decomposition on metals were 51% off, mostly too high, which misses, and is no better than guessing one value for all (rev-vdW-DF2 was 50% off, and misses). The worst was four times too high, in a perfect layer that left its fragments no free site, and 3 more layers gave no value. The 10 chances that a precursor reacts at a collision were 4.2 decades off, too high in 8, which misses, and is no better than guessing one value for all (rev-vdW-DF2 was 4.0 decades off, too high in 8, and misses). About half of those references are our estimates from the dose that saturates a face, whereas the calculation is for its best site. The 12 chances that H₂ or CH₄ reacts at a collision with a metal were 1.6 decades off, too high in 12, which passes (rev-vdW-DF2 was 1.0 decades off, too high in 10, and passes). The 43 full layers' densities were 27% off, which misses. On metals the outcome was right for 42 of 43 molecules that react on heating, and 18 of 27 that leave whole, which misses. Another 5 of its slowest cases hadn't ended. No rate was checked for a precursor of Mo, Ru or Hf, on a native oxide, or for any precursor on a layer.", "The layer is one packing in a small periodic cell, on an ideal slab, and a missing molecule repeats in every cell. A real layer has a range of gaps, and boundaries and dirt, and can spread aside to make room. A co-reactant can also change it, as by hydrolysing a silane's remaining ligands. So these numbers don't say whether a real film grows. No barrier in a layer has been checked against a measurement.", "Forty cases on layers were searched again, from another seed and with twice the effort. In r²SCAN+rVV10, 76 bound states moved by 0.06 eV on average (5% of the binding), and three were lower by 0.2 to 0.9 eV. 126 reactions' tops moved by 0.15 eV (13% of their mean distance from the gas's level): 12 were lower by 0.2 to 1.3 eV, and 14 higher by 0.2 to 1.0. So the fastest rate at 250 °C moved over a hundredfold on 17 of 75 faces. Both searches share their potentials and their rules for sites, and can miss the same path.", "Outside the rates, energies are electronic ones, extrapolated to no smearing, with no zero-point, thermal or entropy terms and no spin–orbit coupling. They hold for this slab and coverage, and the slab's size wasn't varied for this case.", "These are calculated steps on ideal slabs, and no forecast of whether or where a film grows, even where the methods agree. A rule that we built on such steps called 22 of 50 published cases of selective deposition rightly (44%), where always saying “no selectivity” gets 25."], "on_the_full_layer": {"the_layer_alone": {"room_above_the_roomiest_site_Å": 2.8, "work_function_eV": 2.99, "dipole_e_Å": 1.58}, "binding": {"value": {"quantity": "adsorption energy of the whole precursor, which is negative where it binds", "eV": {"r²SCAN+rVV10": -0.79, "optB88-vdW": -0.98, "rev-vdW-DF2": -0.65}, "agreement": "The slab's 3 methods with dispersion agree on the sign, and span 0.33 eV, or 42% of r²SCAN+rVV10's value."}, "held_by": "no bond or hydrogen bond, going by distances", "shortest_distances_Å": {"its Hf to an inhibitor's H": 2.91}, "height_of_its_Hf_above_the_undisturbed_layer's_highest_heavy_atom_Å": 2.0, "bader_charge_of_the_bound_molecule_e": 0.02}, "reactions": [{"sort": "scission of one of its C–H bonds", "equation": "Hf(NMe₂)₄ → C₈H₂₃HfN₄* + H*, by C–H scission", "outcome": "DFT converged a saddle, which in the learned potential leads from the whole precursor to the products.", "doubts": ["Some of these results are doubtful; see the notes after them."], "values": [{"quantity": "energy of the saddle, from the layer and the gas apart", "eV": {"r²SCAN+rVV10": 0.32, "optB88-vdW": 0.28, "rev-vdW-DF2": 0.53}, "agreement": "The slab's 3 methods with dispersion agree on the sign, and span 0.25 eV, or 78% of r²SCAN+rVV10's value."}, {"quantity": "barrier, from the bound precursor to the saddle", "eV": {"r²SCAN+rVV10": 1.1, "optB88-vdW": 1.26, "rev-vdW-DF2": 1.18}, "agreement": "The slab's 3 methods with dispersion span 0.16 eV, or 15% of r²SCAN+rVV10's value."}, {"quantity": "that top less the same reaction's on the clean face, each from its own reactants apart, in its own cell and at its own best site, which needn't be the same one", "eV": {"r²SCAN+rVV10": 3.56, "optB88-vdW": 3.05, "rev-vdW-DF2": 3.35}, "agreement": "The slab's 3 methods with dispersion agree on the sign, and span 0.51 eV, or 14% of r²SCAN+rVV10's value."}, {"quantity": "reaction energy with all the products on the surface, from the layer and the gas apart", "eV": {"r²SCAN+rVV10": -0.82, "optB88-vdW": -0.74, "rev-vdW-DF2": -0.48}, "agreement": "The slab's 3 methods with dispersion agree on the sign, and span 0.34 eV, or 41% of r²SCAN+rVV10's value."}], "states": [{"state": "the reaction's top", "energy_eV": 0.32, "lengths_Å": {"C165–H168": 1.6, "H168–Mo86": 1.84, "C165–Mo86": 2.31}, "height_of_its_Hf_above_the_undisturbed_layer's_highest_heavy_atom_Å": 0.1, "bonded_neighbours_Å": {"Mo86": "H168 1.84, H169 2.04, C165 2.31, 10 Mo at 2.73 to 3.18", "C165": "H170 1.08, H169 1.17, N166 1.39, Mo86 2.31", "H168": "Mo86 1.84, Mo85 2.16"}, "bader_charges_e": {"Mo86": 0.24, "C165": 0.25, "H168": -0.22}, "work_function_eV": 2.67, "dipole_e_Å": 1.85}, {"state": "the products on the surface", "energy_eV": -0.82, "lengths_Å": {"C165–H168": 2.77, "H168–Mo86": 1.95, "C165–Mo86": 2.26}, "height_of_its_Hf_above_the_undisturbed_layer's_highest_heavy_atom_Å": -0.3, "bonded_neighbours_Å": {"Mo86": "H168 1.95, C165 2.26, 10 Mo at 2.65 to 3.18", "C165": "H170 1.10, H169 1.14, N166 1.47, Mo86 2.26, Mo87 2.60", "H168": "Mo85 1.90, Mo86 1.95, Mo88 2.02"}, "bader_charges_e": {"Mo86": 0.38, "C165": 0.0, "H168": -0.48}, "work_function_eV": 2.91, "dipole_e_Å": 1.65}], "positions_Å": {"the reaction's top": "Mo85 0.45 2.71 12.63; Mo86 0.01 0.02 12.75; Hf164 0.95 0.12 18.18; C165 -0.02 -0.06 15.06; N166 0.87 0.18 16.10; C167 2.25 0.40 15.72; H168 -0.05 1.24 14.12; H169 0.21 -1.05 14.48; H170 -1.05 -0.11 15.41; H171 2.68 -0.42 15.13; H172 2.88 0.52 16.61; H173 2.37 1.34 15.13; C174 2.73 1.80 20.17; N175 2.03 1.68 18.91; C176 2.00 2.93 18.20; H177 2.25 2.54 20.83; H178 2.76 0.84 20.70; H179 3.77 2.12 20.03; H180 1.46 2.84 17.25; H181 3.01 3.30 17.96; H182 1.50 3.72 18.79; C183 -1.34 1.58 19.54; N184 -0.79 0.27 19.24; C185 -1.48 -0.76 19.97; H186 -2.40 1.63 19.25; H187 -0.81 2.37 19.00; H188 -1.28 1.81 20.61; H189 -1.42 -0.59 21.06; H190 -2.55 -0.80 19.72; H191 -1.05 -1.75 19.77; C192 1.86 -1.91 20.19; N193 1.78 -1.63 18.77; C194 2.43 -2.66 17.98; H195 1.34 -1.14 20.77; H196 1.40 -2.88 20.44; H197 2.91 -1.95 20.53; H198 3.47 -2.81 18.29; H199 1.92 -3.63 18.09; H200 2.43 -2.40 16.92"}, "notes_on_the_results": {"doubts": ["The search moved inhibitors by up to 2.2 Å across the face, and the energies include that. No barrier to those moves was calculated, so the layer may block more than this shows."]}}, {"sort": "scission of its Hf–NMe₂ bond", "equation": "Hf(NMe₂)₄ → Hf(NMe₂)₃* + NMe₂*", "outcome": "DFT converged a saddle.", "doubts": ["Some of these results are doubtful; see the notes after them."], "values": [{"quantity": "energy of the saddle, from the layer and the gas apart", "eV": {"r²SCAN+rVV10": 0.64, "optB88-vdW": 0.74, "rev-vdW-DF2": 1.05}, "agreement": "The slab's 3 methods with dispersion agree on the sign, and span 0.41 eV, or 64% of r²SCAN+rVV10's value."}, {"quantity": "barrier, from the bound precursor to the saddle", "eV": {"r²SCAN+rVV10": 1.43, "optB88-vdW": 1.72, "rev-vdW-DF2": 1.7}, "agreement": "The slab's 3 methods with dispersion span 0.29 eV, or 20% of r²SCAN+rVV10's value."}, {"quantity": "that top less the same reaction's on the clean face, each from its own reactants apart, in its own cell and at its own best site, which needn't be the same one", "eV": {"r²SCAN+rVV10": 3.84, "optB88-vdW": 3.49, "rev-vdW-DF2": 3.79}, "agreement": "The slab's 3 methods with dispersion agree on the sign, and span 0.35 eV, or 9% of r²SCAN+rVV10's value."}, {"quantity": "reaction energy with all the products on the surface, from the layer and the gas apart", "eV": {"r²SCAN+rVV10": -0.23, "optB88-vdW": -0.28, "rev-vdW-DF2": 0.08}, "agreement": "The slab's 3 methods with dispersion disagree on the sign, and span 0.36 eV, or 157% of r²SCAN+rVV10's value."}], "states": [{"state": "the reaction's top", "energy_eV": 0.64, "lengths_Å": {"Hf164–N166": 3.02, "N166–Mo67": 2.28}, "height_of_its_Hf_above_the_undisturbed_layer's_highest_heavy_atom_Å": -1.2, "bonded_neighbours_Å": {"Mo67": "N166 2.28, 10 Mo at 2.69 to 3.24", "Hf164": "N175 2.04, N184 2.05, N193 2.06, O111 2.09, C167 2.83", "N166": "C167 1.44, C165 1.45, Mo67 2.28"}, "bader_charges_e": {"Mo67": 0.29, "Hf164": 2.46, "N166": -1.14}, "work_function_eV": 2.93, "dipole_e_Å": 1.63}, {"state": "the products on the surface", "energy_eV": -0.23, "lengths_Å": {"Hf164–N166": 5.1, "N166–Mo67": 2.25}, "height_of_its_Hf_above_the_undisturbed_layer's_highest_heavy_atom_Å": -0.5, "bonded_neighbours_Å": {"Mo67": "N166 2.25, 10 Mo at 2.66 to 3.20", "Hf164": "O111 1.96, N175 2.01, N193 2.04, N184 2.05", "N166": "C167 1.46, C165 1.47, Mo87 2.23, Mo67 2.25"}, "bader_charges_e": {"Mo67": 0.26, "Hf164": 2.45, "N166": -1.18}, "work_function_eV": 2.8, "dipole_e_Å": 1.74}], "notes_on_the_results": {"doubts": ["Its saddle wasn't followed down to the reactants and the products.", "The search moved inhibitors by up to 3.1 Å across the face, and the energies include that. No barrier to those moves was calculated, so the layer may block more than this shows."]}}, {"sort": "an attack at the O that anchors the inhibitor, with a ligand going to the face's Mo", "equation": "[C₅H₁₃O₂Si]* + Hf(NMe₂)₄ → NMe₂* + [C₅H₁₃O₂Si]Hf(NMe₂)₃*"}], "rates": {"celsius": [150, 250, 350], "gas_pressure_Pa": 10, "log10_collisions_with_a_site_per_second": [4.1, 4.1, 4.0], "the_whole_molecule": {"vibrations": "estimated", "entropy_of_adsorption_J_per_mol_K_at_250_C_and_1_bar": -215, "desorption": {"log10_prefactor_per_second_at_250_C": 19.1, "arrhenius_activation_energy_eV_at_250_C": {"r²SCAN+rVV10": 0.67, "optB88-vdW": 0.87}, "log10_rate_constant_per_second": {"r²SCAN+rVV10": [11.0, 12.6, "at once"], "rev-vdW-DF2": [12.7, "at once", "at once"], "optB88-vdW": [8.7, 10.7, 12.1], "spread": [4.0, null, null]}}, "log10_share_of_sites_taken_if_it_did_not_react": {"r²SCAN+rVV10": [-6.9, -8.5, -9.6], "rev-vdW-DF2": [-8.5, -9.8, -10.7], "optB88-vdW": [-4.6, -6.7, -8.0], "spread": [3.9, 3.1, 2.7]}}, "reactions": [{"equation": "Hf(NMe₂)₄ → C₈H₂₃HfN₄* + H*, by C–H scission", "note": "By r²SCAN+rVV10 at 250 °C its H could return within a second, so its rate holds only if that H is carried off.", "vibrations": "estimated", "over_its_transition_state_from_the_bound_molecule": {"log10_prefactor_per_second_at_250_C": 10.7, "arrhenius_activation_energy_eV_at_250_C": {"r²SCAN+rVV10": 0.9, "rev-vdW-DF2": 0.98, "optB88-vdW": 1.05}, "log10_rate_constant_per_second": {"r²SCAN+rVV10": [0.0, 2.0, 3.4], "rev-vdW-DF2": [-1.0, 1.3, 2.8], "optB88-vdW": [-1.8, 0.5, 2.2], "spread": [1.8, 1.5, 1.2]}}, "log10_reverse_rate_constant_per_second": {"r²SCAN+rVV10": [-0.8, 1.9, 3.7], "rev-vdW-DF2": [0.8, 3.2, 4.8], "optB88-vdW": [0.7, 3.1, 4.7], "spread": [1.6, 1.3, 1.1]}, "log10_chance_that_a_colliding_molecule_reacts_before_it_leaves": {"r²SCAN+rVV10": [-11.1, -10.6, -10.2], "rev-vdW-DF2": [-13.6, -12.7, -12.0], "optB88-vdW": [-10.6, -10.2, -9.9], "spread": [3.0, 2.5, 2.1]}, "log10_rate_per_site_per_second_if_it_were_the_only_reaction": {"r²SCAN+rVV10": [-6.9, -6.5, -6.2], "rev-vdW-DF2": [-9.5, -8.6, -7.9], "optB88-vdW": [-6.5, -6.1, -5.9], "spread": [3.0, 2.5, 2.0]}}, {"equation": "Hf(NMe₂)₄ → Hf(NMe₂)₃* + NMe₂*", "note": "By r²SCAN+rVV10 at 250 °C its product mostly falls back, so its rate rests on the assumed further step, and would be higher if that is quicker.", "vibrations": "estimated", "over_its_transition_state_from_the_bound_molecule": {"log10_prefactor_per_second_at_250_C": 8.3, "log10_rate_constant_per_second": {"r²SCAN+rVV10": [-7.4, -4.4, -2.3], "rev-vdW-DF2": [-10.6, -7.0, -4.5], "optB88-vdW": [-10.8, -7.1, -4.7], "spread": [3.4, 2.7, 2.4]}}, "log10_rate_per_site_per_second_if_it_were_the_only_reaction": {"r²SCAN+rVV10": [-14.5, -14.9, -15.4], "rev-vdW-DF2": [-19.2, -17.9, -17.8], "optB88-vdW": [-15.4, -14.5, -14.9], "spread": [4.7, 3.4, 2.9]}}, {"equation": "[C₅H₁₃O₂Si]* + Hf(NMe₂)₄ → NMe₂* + [C₅H₁₃O₂Si]Hf(NMe₂)₃*, where the inhibitor's group is in square brackets", "vibrations": "estimated", "over_its_transition_state_from_the_bound_molecule": {"log10_prefactor_per_second_at_250_C": 7.3, "log10_rate_constant_per_second": {"r²SCAN+rVV10": [-19.8, -14.6, -11.1], "rev-vdW-DF2": [-21.7, -16.2, -12.4], "optB88-vdW": [-21.9, -16.3, -12.5], "spread": [2.1, 1.7, 1.4]}}, "log10_rate_per_site_per_second_if_it_were_the_only_reaction": {"r²SCAN+rVV10": [-26.7, -23.1, -20.7], "rev-vdW-DF2": [-30.2, -26.0, -23.1], "optB88-vdW": [-26.5, -23.0, -20.5], "spread": [3.7, 3.0, 2.6]}}]}}, "on_the_layer_with_one_molecule_missing": {"the_layer_alone": {"room_above_the_roomiest_site_Å": 3.9, "work_function_eV": 3.28, "dipole_e_Å": 1.34}, "binding": {"value": {"quantity": "adsorption energy of the whole precursor, which is negative where it binds", "eV": {"r²SCAN+rVV10": -0.94, "optB88-vdW": -0.89, "rev-vdW-DF2": -0.59}, "agreement": "The slab's 3 methods with dispersion agree on the sign, and span 0.35 eV, or 37% of r²SCAN+rVV10's value."}, "held_by": "bonding of its N to the face's Mo", "shortest_distances_Å": {"its N to the face's Mo": 2.44}, "height_of_its_Hf_above_the_undisturbed_layer's_highest_heavy_atom_Å": -0.8, "bader_charge_of_the_bound_molecule_e": -0.06}, "reactions": [{"sort": "scission of one of its C–H bonds", "equation": "Hf(NMe₂)₄ → C₈H₂₃HfN₄* + H*, by C–H scission", "outcome": "DFT converged a saddle, which in the learned potential leads from the whole precursor to the products. On the way in between the inhibitors, the potential found no hump that lay above both its own top of the reaction and a level 1.1 eV under the gas.", "values": [{"quantity": "energy of the saddle, from the layer and the gas apart", "eV": {"r²SCAN+rVV10": -0.63, "optB88-vdW": -0.52, "rev-vdW-DF2": -0.3}, "agreement": "The slab's 3 methods with dispersion agree on the sign, and span 0.33 eV, or 52% of r²SCAN+rVV10's value."}, {"quantity": "barrier, from the bound precursor to the saddle", "eV": {"r²SCAN+rVV10": 0.31, "optB88-vdW": 0.37, "rev-vdW-DF2": 0.29}, "agreement": "The slab's 3 methods with dispersion span 0.08 eV, or 26% of r²SCAN+rVV10's value."}, {"quantity": "that top less the same reaction's on the clean face, each from its own reactants apart, in its own cell and at its own best site, which needn't be the same one", "eV": {"r²SCAN+rVV10": 2.61, "optB88-vdW": 2.26, "rev-vdW-DF2": 2.52}, "agreement": "The slab's 3 methods with dispersion agree on the sign, and span 0.35 eV, or 13% of r²SCAN+rVV10's value."}, {"quantity": "reaction energy with all the products on the surface, from the layer and the gas apart", "eV": {"r²SCAN+rVV10": -1.75, "optB88-vdW": -1.58, "rev-vdW-DF2": -1.33}, "agreement": "The slab's 3 methods with dispersion agree on the sign, and span 0.42 eV, or 24% of r²SCAN+rVV10's value."}], "states": [{"state": "the reaction's top", "energy_eV": -0.63, "lengths_Å": {"C158–H163": 1.45, "H163–Mo68": 1.87, "C158–Mo68": 2.48}, "height_of_its_Hf_above_the_undisturbed_layer's_highest_heavy_atom_Å": -0.9, "bonded_neighbours_Å": {"Mo68": "H163 1.87, C158 2.48, 10 Mo at 2.66 to 3.21", "C158": "H161 1.09, H162 1.10, N159 1.46, Mo68 2.48, Hf139 2.70", "H163": "Mo68 1.87"}, "bader_charges_e": {"Mo68": 0.15, "C158": 0.04, "H163": -0.16}, "work_function_eV": 2.72, "dipole_e_Å": 1.82}, {"state": "the products on the surface", "energy_eV": -1.75, "lengths_Å": {"C158–H163": 3.53, "H163–Mo68": 3.63, "C158–Mo68": 2.35}, "height_of_its_Hf_above_the_undisturbed_layer's_highest_heavy_atom_Å": -0.9, "bonded_neighbours_Å": {"Mo68": "C158 2.35, 10 Mo at 2.65 to 3.22", "C158": "H162 1.10, H161 1.10, N159 1.50, Mo68 2.35, Mo69 2.58, Hf139 2.72", "H163": "Mo87 1.93, Mo82 2.02, Mo86 2.05"}, "bader_charges_e": {"Mo68": 0.18, "C158": -0.12, "H163": -0.51}, "work_function_eV": 2.81, "dipole_e_Å": 1.74}], "positions_Å": {"the reaction's top": "Mo68 4.25 11.29 12.66; Mo69 3.84 8.55 12.74; Hf139 3.76 8.95 17.09; C140 1.98 10.89 18.72; N141 2.02 9.78 17.78; C142 0.70 9.18 17.68; H143 1.78 10.54 19.75; H144 1.18 11.59 18.46; H145 2.92 11.44 18.73; H146 -0.03 9.89 17.27; H147 0.71 8.31 17.02; H148 0.33 8.86 18.66; C149 4.74 9.46 19.80; N150 5.12 9.67 18.41; C151 6.39 10.34 18.31; H152 5.48 8.84 20.33; H153 3.77 8.96 19.88; H154 4.66 10.42 20.34; H155 6.69 10.49 17.27; H156 6.36 11.32 18.80; H157 7.20 9.76 18.80; C158 4.45 10.52 15.01; N159 4.38 9.06 14.96; C160 5.69 8.49 15.30; H161 3.45 10.96 15.05; H162 5.07 10.93 15.81; H163 5.45 10.88 14.03; H164 5.71 7.42 15.09; H165 5.97 8.62 16.37; H166 6.55 9.00 14.80; C167 2.45 6.35 16.76; N168 3.50 7.00 17.52; C169 3.93 6.20 18.65; H170 2.18 6.93 15.87; H171 1.54 6.20 17.37; H172 2.77 5.37 16.38; H173 4.74 6.70 19.18; H174 4.29 5.21 18.34; H175 3.10 6.04 19.36"}}], "not_searched": ["No further reaction was searched, since in the learned potential the precursor reacts freely with the face itself."], "rates": {"celsius": [150, 250, 350], "gas_pressure_Pa": 10, "log10_collisions_with_a_site_per_second": [4.1, 4.1, 4.0], "the_whole_molecule": {"vibrations": "estimated", "entropy_of_adsorption_J_per_mol_K_at_250_C_and_1_bar": -274, "desorption": {"log10_rate_constant_per_second": {"r²SCAN+rVV10": [10.9, "at once", "at once"], "rev-vdW-DF2": ["at once", "at once", "at once"], "optB88-vdW": [11.5, "at once", "at once"]}}, "log10_share_of_sites_taken_if_it_did_not_react": {"r²SCAN+rVV10": [-6.8, -9.0, -10.5], "rev-vdW-DF2": [-10.9, -12.4, -13.3], "optB88-vdW": [-7.4, -9.5, -10.9], "spread": [4.1, 3.4, 2.8]}}, "reactions": [{"equation": "Hf(NMe₂)₄ → C₈H₂₃HfN₄* + H*, by C–H scission", "note": "By r²SCAN+rVV10 at 250 °C its H could return within a second, so its rate holds only if that H is carried off.", "vibrations": "estimated", "over_its_transition_state_from_the_bound_molecule": {"log10_prefactor_per_second_at_250_C": 13.0, "arrhenius_activation_energy_eV_at_250_C": {"r²SCAN+rVV10": 0.26, "rev-vdW-DF2": 0.25, "optB88-vdW": 0.33}, "log10_rate_constant_per_second": {"r²SCAN+rVV10": [9.9, 10.5, 10.9], "rev-vdW-DF2": [10.1, 10.6, 11.0], "optB88-vdW": [9.1, 9.9, 10.4], "spread": [1.0, 0.7, 0.6]}}, "log10_reverse_rate_constant_per_second": {"r²SCAN+rVV10": [-0.6, 2.0, 3.7], "rev-vdW-DF2": [0.3, 2.7, 4.4], "optB88-vdW": [0.0, 2.5, 4.2], "spread": [0.9, 0.7, 0.7]}, "log10_chance_that_a_colliding_molecule_reacts_before_it_leaves": {"r²SCAN+rVV10": [-1.1, -2.6, -3.6], "rev-vdW-DF2": [-5.0, -5.8, -6.3], "optB88-vdW": [-2.4, -3.7, -4.6], "spread": [3.9, 3.2, 2.7]}, "log10_rate_per_site_per_second": {"r²SCAN+rVV10": [3.1, 1.5, 0.4], "rev-vdW-DF2": [-0.8, -1.7, -2.3], "optB88-vdW": [1.7, 0.4, -0.5], "spread": [3.9, 3.2, 2.7]}}]}}, "run_times": ["annealing of the layer with the learned potential PET-MAD and D3(BJ), 2 runs (138 to 163 atoms): 267 to 391 s each on 16 vCPUs (Intel Xeon).", "search for the precursor's poses on the layer with the learned potential PET-MAD and D3(BJ), 2 runs (175 to 200 atoms): 919 to 1,115 s each on 16 vCPUs (Intel Xeon).", "search for the precursor's reaction in the layer with the learned potential PET-MAD and D3(BJ), 4 runs (175 to 200 atoms): 2,526 to 3,859 s each on 16 vCPUs (AMD EPYC, Intel Xeon).", "r²SCAN+rVV10 relaxation of a molecule in the DFT code, with the learned potential PET-MAD choosing the steps (37 atoms): 101 s on 16 vCPUs (AMD EPYC).", "r²SCAN+rVV10 single point of a molecule in the DFT code, with a search for lower electronic states (37 atoms): 54 s on 16 vCPUs (AMD EPYC).", "r²SCAN+rVV10 relaxation, with the learned potential PET-MAD choosing the steps, 17 runs (138 to 200 atoms): 173 to 2,181 s each on 16 vCPUs (AMD EPYC, Intel Xeon).", "anneals by molecular dynamics, and relaxations with a learned potential, and not DFT, 10 runs (175 to 200 atoms): 71 to 205 s each on one shared H100.", "r²SCAN+rVV10 single point, with a search for lower electronic states, 12 runs (138 to 200 atoms): 1,438 to 4,531 s each on 16 vCPUs (AMD EPYC, Intel Xeon).", "r²SCAN+rVV10 search for a saddle in the DFT code, with the learned potential PET-MAD choosing the steps, 8 runs (175 to 200 atoms): 338 to 2,819 s each on 16 vCPUs (AMD EPYC, Intel Xeon).", "rev-vdW-DF2 single point, with a search for lower electronic states, 12 runs (138 to 200 atoms): 550 to 2,537 s each on 16 vCPUs (AMD EPYC, Intel Xeon).", "optB88-vdW single point, with a search for lower electronic states, 12 runs (138 to 200 atoms): 545 to 3,285 s each on 16 vCPUs (AMD EPYC, Intel Xeon).", "rev-vdW-DF2 single point of a molecule in the DFT code, with a search for lower electronic states (37 atoms): 31 s on 16 vCPUs (AMD EPYC).", "optB88-vdW single point of a molecule in the DFT code, with a search for lower electronic states (37 atoms): 23 s on 16 vCPUs (AMD EPYC)."]}